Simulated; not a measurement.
{"formula": "Mg3NiAu4", "space_group": "P4/mmm", "property": "Bader charges", "method": {"name": "r²SCAN, with Bader's analysis of the density", "program": "our DFT code", "known_error": "In our tests on over 100 crystals, our DFT code's and VASP's mean charges of an element differed by 0.01 e in the median, and by about 0.3 e at most, in perchlorates, where our DFT code's match a calculation with all the electrons."}, "notes": ["Sites are numbered by element in the order of the structure's list, and are given only where an element's atoms differ by 0.05 e or more.", "A Bader charge is not an oxidation state: in a salt it's usually smaller, and in an alloy it also counts how the atoms share the space.", "Our own script averages the atoms' charges, and gives any maximum of the density on a bond between two like atoms of a non-metal or metalloid to those atoms.", "Electrons between the atoms, as in an electride, count as an atom's unless the density has a maximum there.", "The values leave out spin–orbit coupling."], "structure": {"cell": {"a": 3.215, "c": 12.768}, "sites": [["Mg", "1a", 0, 0, 0], ["Mg", "2g", 0, 0, 0.2647], ["Ni", "1b", 0, 0, 0.5], ["Au", "2h", 0.5, 0.5, 0.1314], ["Au", "2h", 0.5, 0.5, 0.3887]], "relaxed_in": "r²SCAN", "starting_structure": "a calculated one from the Alexandria database"}, "values": {"mean_charges_e": {"Mg": 1.62, "Ni": 0.24, "Au": -1.28}, "charges_of_unlike_sites_e": {"Au1": -1.57, "Au2": -0.99}, "mean_basin_volumes_Å3": {"Mg": 5.6, "Ni": 11.7, "Au": 25.9}}, "ground_state": {"method": "r²SCAN", "program": "our DFT code", "energy_above_hull_meV_per_atom": 65, "magnetic_order": "none"}, "run_times": {"this_property": ["Our DFT code, r²SCAN single point with Bader charges (8 atoms, 676 k-points): 24 s on 4 vCPUs (AMD EPYC)."]}}